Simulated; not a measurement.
{"formula": "Rb4FeS4", "space_group": "P4_2/nmc", "property": "refractive index and optical absorption", "method": {"name": "r²SCAN+rVV10 by independent particles, moved to HSE06's gap, without excitons, local fields, phonons or spin–orbit coupling", "program": "dft", "known_error": "We have no test on magnets, and in our tests on 54 other crystals with direct gaps over 1.2 eV, it missed the refractive index measured below the gap by 3% on average."}, "notes": ["HSE06 can open a false gap in a magnetic chalcogenide, pnictide or intermetallic compound of V, Cr, Fe, Co or Ni that is really a metal, or make a real gap far too wide: in one of our tests three times the measured one.", "The onsets share the error of HSE06's gap. In our tests on 44 magnetic insulators of 3d metals, HSE06 missed the measured gap, mostly an edge of absorption, by 0.7 eV on average, and was usually too wide.", "Coordinates of k are in the reciprocal axes of the conventional cell.", "The remaining notes are on the crystal's structure and ground state.", "r²SCAN+rVV10 can choose the wrong magnetic order, or give one to a crystal that really has none."], "caution": "Some of these results are doubtful; see the notes after them.", "values": {"refractive_index_at_long_wavelengths": 2.31, "electronic_permittivity": 5.33, "refractive_index_at_589_nm": 2.01, "refractive_index_at_589_nm_by_polarisation": {"across c": 2.05, "along c": 1.93}, "birefringence_at_long_wavelengths": 0.258, "birefringence_at_589_nm": 0.114, "abbe_number": null, "onset_of_direct_absorption_at_1_per_μm_eV": 0.83, "onset_above_band_gap_eV": 0.13, "onset_of_direct_absorption_at_10_per_μm_eV": 1.02, "direct_absorption_at_589_nm_per_μm": 1.1, "efficiency_of_an_ideal_solar_cell_0.5_μm_thick_by_direct_absorption_percent": 18.6}, "structure": {"origin_choice": 2, "cell": {"a": 9.16, "c": 6.708}, "sites": [["Rb", "8g", 0.25, 0.0252, 0.597], ["Fe", "2a", 0.75, 0.25, 0.75], ["S", "8g", 0.25, 0.5411, 0.0871]], "relaxed_in": "r²SCAN+rVV10", "starting_structure": "a calculated one from the Alexandria database"}, "ground_state": {"method": "r²SCAN+rVV10", "program": "dft", "energy_above_hull_meV_per_atom": 69, "magnetic_order": "ferromagnetic"}, "notes_on_the_results": {"notes": ["Every transition is moved up by 0.52 eV, which makes the least direct gap 0.81 eV, as in HSE06. The band gap in HSE06 is 0.70 eV, and without phonons nothing is absorbed between the two.", "The transition across r²SCAN+rVV10's least direct gap, at a point near k = (0, 0, 0.29), is forbidden or nearly so: its Kane energy 2|p|²/m is under 0.01 eV. The first transition at that point whose mean Kane energy is 1 eV or more lies 2.09 eV higher.", "Some polarisation reaches 1 per μm at 0.82 eV, and at 0.98 eV all of them do, a spread of 0.15 eV. By axis, it is first reached at 0.82 eV across c and 0.98 eV along c.", "Up to 8 eV, the mean ε₂, smoothed by 0.1 eV, has 7 peaks, of which the lowest in energy and the most prominent are 3.7 at 1.1 eV, 2.2 at 1.8 eV, 3.7 at 2.6 eV and 3.7 at 5.7 eV.", "Light of 589 nm lies above the direct gap, so the index there is the real part of a complex one, which we haven't tested and which can change fast with the wavelength. The mean index rises by 0.7155 from 656 to 486 nm, for an Abbe number of 1.4, which doesn't count, since the crystal absorbs at or near those wavelengths.", "Sunlight (AM1.5G) offers 60.7 mA/cm² above the band gap of 0.70 eV, of which a film 500 nm thick on a mirror, with no reflection at its front, absorbs 48.2 by direct transitions. With only the radiative loss of a perfect absorber with that gap, a film's efficiency would be 18.6%. That is as uncertain as the absorption near the edge.", "The shift exceeds the gap that it corrects, so the strength of the absorption near the edge is uncertain. Where that absorption is strong, the index is uncertain too, even at long wavelengths. In a magnet one shift for all transitions is crude, and those within an ion's own shell, which colour many such crystals, are missing.", "The remaining notes are on the crystal's structure and ground state.", "Calculated moments can open a gap as narrow as this crystal's in one that is really a metal, as r²SCAN's do in TaSe₂, though a real gap may also be wider."]}, "run_times": {"this_property": ["HSE06 single point with band energies, 2 runs (18 atoms, 3×3×3 k-mesh, spin-polarised): 46 s (bands at 6 k-points) and 57 s (bands at 8 k-points) on 16 vCPUs.", "HSE06 single point with band energies (18 atoms, 3×3×3 k-mesh, bands at 6 k-points, spin-polarised): 49 s on 32 vCPUs (Intel Xeon).", "PBEsol+U single point, 3 runs (18 atoms, 8 k-points, spin-polarised): 6 to 23 s each on 4 vCPUs, summing to 48 s.", "PBEsol+U search for the lowest filling of the orbitals (18 atoms, 8 k-points, spin-polarised, light settings): 18 s on 4 vCPUs (Intel Xeon).", "r²SCAN+rVV10 single point with independent-particle optics (18 atoms, 96 k-points, 188 bands, k·p interpolation between the k-points, spin-polarised): 75 s on 16 vCPUs (Intel Xeon).", "r²SCAN+rVV10 single point with independent-particle optics (18 atoms, 96 k-points, 1 k-point for the optics, 34 empty bands, spin-polarised): 47 s on 16 vCPUs (AMD EPYC).", "Together these used 91 vCPU-minutes."]}}